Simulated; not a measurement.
{"formula": "HfO2", "space_group": "P4_2/mnm", "property": "band gap", "method": {"name": "HSE06, without phonons or spin–orbit coupling, but for the values that name the coupling", "program": "our DFT code", "known_error": "In our tests on crystals other than halides to which it gave 4 to 6 eV, HSE06 missed 14 measured band gaps by 0.4 eV on average, nearly always too narrow, and 28 edges of absorption by as much, either way."}, "notes": ["The change that spin–orbit coupling makes to the gap is from HSE06 made self-consistent with it."], "structure": {"cell": {"a": 4.838, "c": 3.22}, "sites": [["Hf", "2a", 0, 0, 0], ["O", "4f", 0.3051, 0.3051, 0]], "relaxed_in": "r²SCAN", "starting_structure": "a calculated one from the Materials Project"}, "values": {"band_gap_eV": 5.63, "gap_type": "direct", "valence_top_at": "Γ", "conduction_bottom_at": "Γ", "least_direct_gap_eV": 5.63, "band_gap_with_spin_orbit_eV": 5.63, "least_direct_gap_with_spin_orbit_eV": 5.63}, "measured": ["Measured on HfO2 (amorphous): band gap 5.7 eV (electron energy loss spectroscopy).", "Measured on HfO2 (phase not stated): band gap 5.5 eV (approximate).", "Measured on HfO2 (monoclinic, P21/c): band gap 5.54 eV (single crystal, optical measurement quoted from earlier work).", "Measured on HfO2 (monoclinic, P21/c): smallest direct gap 5.61 eV (powder, 300 K, diffuse reflectance).", "Measured on HfO2 (phase not stated): smallest direct gap 5.9 eV."], "ground_state": {"method": "r²SCAN", "program": "our DFT code", "energy_above_hull_meV_per_atom": 41, "band_gap_eV": 4.53, "band_gap_with_spin_orbit_eV": 4.52, "magnetic_order": "none"}, "repeats": [{"of": "relaxation and ground state", "report": ["VASP relaxed HfO₂ again in r²SCAN, from our DFT code's structure but with its own starting spins, with VASP's own PAW files and energies of the elements. Our DFT code's values are in brackets.", "It has space group P4_2/mnm, with a = 4.835 Å (4.838 Å), c = 3.217 Å (3.220 Å).", "Formation energy: −3.795 eV per atom (−3.761).", "Volume: 12.53 Å³ per atom (12.56).", "Gap in HSE06: 5.54 eV (5.63).", "Gap in r²SCAN: 4.51 eV (4.53).", "For the gap, VASP ran HSE06 on a coarse k-mesh. Its gap is corrected by the change in our DFT code's from that mesh to the ground state's, which is under 0.01 eV."], "run_times": {"this_calculation": ["The learned potential PET-OMat, finite-difference Hessian to precondition DFT's relaxation (6 atoms): 10 s on 4 vCPUs (AMD EPYC).", "Our DFT code, HSE06 single point with band energies (6 atoms, 45 k-points, bands at 1 k-point): 5 s on 16 vCPUs (AMD EPYC)."]}}], "notes_on_the_results": {"notes": ["The remaining notes are on the crystal's structure and ground state.", "The crystal lies 41 meV per atom above another structure of this formula, a measured one (COD 1528988) in space group P2_1/c."]}, "run_times": {"this_property": ["Our DFT code, HSE06 single point with band energies (6 atoms, 64 k-points, bands at 1 k-point): 7 s on 16 vCPUs (AMD EPYC).", "Our DFT code, HSE06 single point (6 atoms, 54 k-points): 5 s on 16 vCPUs (AMD EPYC).", "Our DFT code, HSE06+SOC single point (6 atoms, 54 k-points): 13 s on 16 vCPUs (AMD EPYC).", "Together these used 6.7 vCPU-minutes."]}}